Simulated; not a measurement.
{"formula": "C14H18Br2N2", "space_group": "P1", "property": "electric field gradients and quadrupole couplings", "method": {"name": "r²SCAN+rVV10", "program": "dft", "known_error": "In our tests on 74 crystals, 83 quadrupole couplings of various elements lay typically 10% from the measured ones, and within 25% four times in five, though small ones can be far off."}, "notes": ["The gradients are for atoms at rest. Vzz is the tensor's principal value of largest size. A coupling is the size of eQVzz/h, for the isotope's tabulated quadrupole moment Q (Stone, IAEA, INDC(NDS)-0833, 2021). A site's number counts its element's sites in the structure's order.", "Our tests had no ²H, and no ¹⁴N in a molecule. Where water or a CH₃, NH₃ or NH₄ group turns, a measured coupling is an average, and can be far smaller.", "The remaining notes are on the crystal's structure and ground state.", "In a crystal of molecules, the gap in r²SCAN+rVV10 was typically 35 to 45% narrower than by G₀W₀ in our tests."], "caution": "Some of these results are doubtful; see the notes after them.", "values": {"sites": {"C1": {"Vzz_1e21_V_per_m2": 2.92, "asymmetry": 0.26}, "C2": {"Vzz_1e21_V_per_m2": 1.01, "asymmetry": 0.8}, "C3": {"Vzz_1e21_V_per_m2": 1.5, "asymmetry": 0.77}, "C4": {"Vzz_1e21_V_per_m2": 2.58, "asymmetry": 0.24}, "C5": {"Vzz_1e21_V_per_m2": 3.37, "asymmetry": 0.14}, "C6": {"Vzz_1e21_V_per_m2": -3.72, "asymmetry": 0.93}, "C7": {"Vzz_1e21_V_per_m2": 2.99, "asymmetry": 0.13}, "C8": {"Vzz_1e21_V_per_m2": -3.34, "asymmetry": 0.16}, "C9": {"Vzz_1e21_V_per_m2": 3.35, "asymmetry": 0.12}, "C10": {"Vzz_1e21_V_per_m2": 3.85, "asymmetry": 0.12}, "C11": {"Vzz_1e21_V_per_m2": 3.82, "asymmetry": 0.21}, "C12": {"Vzz_1e21_V_per_m2": 3.88, "asymmetry": 0.36}, "C13": {"Vzz_1e21_V_per_m2": 3.46, "asymmetry": 0.4}, "C14": {"Vzz_1e21_V_per_m2": 3.34, "asymmetry": 0.29}, "H1": {"Vzz_1e21_V_per_m2": 2.85, "asymmetry": 0.07, "isotope": "2H", "quadrupole_coupling_size_MHz": 0.197, "highest_NQR_line_MHz": 0.151}, "H2": {"Vzz_1e21_V_per_m2": 2.63, "asymmetry": 0.03, "isotope": "2H", "quadrupole_coupling_size_MHz": 0.181, "highest_NQR_line_MHz": 0.137}, "H3": {"Vzz_1e21_V_per_m2": 2.8, "asymmetry": 0.02, "isotope": "2H", "quadrupole_coupling_size_MHz": 0.194, "highest_NQR_line_MHz": 0.147}, "H4": {"Vzz_1e21_V_per_m2": 2.73, "asymmetry": 0.03, "isotope": "2H", "quadrupole_coupling_size_MHz": 0.189, "highest_NQR_line_MHz": 0.143}, "H5": {"Vzz_1e21_V_per_m2": 2.59, "asymmetry": 0.13, "isotope": "2H", "quadrupole_coupling_size_MHz": 0.179, "highest_NQR_line_MHz": 0.14}, "H6": {"Vzz_1e21_V_per_m2": 2.85, "asymmetry": 0.07, "isotope": "2H", "quadrupole_coupling_size_MHz": 0.197, "highest_NQR_line_MHz": 0.151}, "H7": {"Vzz_1e21_V_per_m2": 2.8, "asymmetry": 0.04, "isotope": "2H", "quadrupole_coupling_size_MHz": 0.193, "highest_NQR_line_MHz": 0.147}, "H8": {"Vzz_1e21_V_per_m2": 2.24, "asymmetry": 0.04, "isotope": "2H", "quadrupole_coupling_size_MHz": 0.155, "highest_NQR_line_MHz": 0.118}, "H9": {"Vzz_1e21_V_per_m2": 2.23, "asymmetry": 0.03, "isotope": "2H", "quadrupole_coupling_size_MHz": 0.154, "highest_NQR_line_MHz": 0.116}, "H10": {"Vzz_1e21_V_per_m2": 2.71, "asymmetry": 0.05, "isotope": "2H", "quadrupole_coupling_size_MHz": 0.187, "highest_NQR_line_MHz": 0.143}, "H11": {"Vzz_1e21_V_per_m2": 2.77, "asymmetry": 0.06, "isotope": "2H", "quadrupole_coupling_size_MHz": 0.192, "highest_NQR_line_MHz": 0.146}, "H12": {"Vzz_1e21_V_per_m2": 2.62, "asymmetry": 0.09, "isotope": "2H", "quadrupole_coupling_size_MHz": 0.181, "highest_NQR_line_MHz": 0.14}, "H13": {"Vzz_1e21_V_per_m2": 2.61, "asymmetry": 0.11, "isotope": "2H", "quadrupole_coupling_size_MHz": 0.181, "highest_NQR_line_MHz": 0.14}, "H14": {"Vzz_1e21_V_per_m2": 2.64, "asymmetry": 0.07, "isotope": "2H", "quadrupole_coupling_size_MHz": 0.182, "highest_NQR_line_MHz": 0.14}, "H15": {"Vzz_1e21_V_per_m2": 2.81, "asymmetry": 0.05, "isotope": "2H", "quadrupole_coupling_size_MHz": 0.194, "highest_NQR_line_MHz": 0.148}, "H16": {"Vzz_1e21_V_per_m2": 2.6, "asymmetry": 0.04, "isotope": "2H", "quadrupole_coupling_size_MHz": 0.179, "highest_NQR_line_MHz": 0.136}, "H17": {"Vzz_1e21_V_per_m2": 2.74, "asymmetry": 0.03, "isotope": "2H", "quadrupole_coupling_size_MHz": 0.189, "highest_NQR_line_MHz": 0.143}, "H18": {"Vzz_1e21_V_per_m2": 2.64, "asymmetry": 0.09, "isotope": "2H", "quadrupole_coupling_size_MHz": 0.182, "highest_NQR_line_MHz": 0.141}, "N1": {"Vzz_1e21_V_per_m2": -2.69, "asymmetry": 0.15, "isotope": "14N", "quadrupole_coupling_size_MHz": 1.33, "highest_NQR_line_MHz": 1.05}, "N2": {"Vzz_1e21_V_per_m2": 2.62, "asymmetry": 0.93, "isotope": "14N", "quadrupole_coupling_size_MHz": 1.3, "highest_NQR_line_MHz": 1.27}, "Br1": {"Vzz_1e21_V_per_m2": 4.81, "asymmetry": 0.14, "Vzz_axis": "towards a neighbouring H", "isotope": "79Br", "quadrupole_coupling_size_MHz": 35.9, "highest_NQR_line_MHz": 18.0}, "Br2": {"Vzz_1e21_V_per_m2": 6.76, "asymmetry": 0.55, "Vzz_axis": "towards a neighbouring H", "isotope": "79Br", "quadrupole_coupling_size_MHz": 50.4, "highest_NQR_line_MHz": 26.5}}}, "structure": {"cell": {"a": 6, "b": 7.184, "c": 9.678, "alpha": 94.96, "beta": 103.68, "gamma": 113.85}, "sites": [["C", "1a", 0, 0, 0], ["C", "1a", 0.0214, 0.5025, 0.8446], ["C", "1a", 0.1205, 0.4394, 0.7238], ["C", "1a", 0.174, 0.9437, 0.238], ["C", "1a", 0.2142, 0.0382, 0.117], ["C", "1a", 0.3851, 0.9876, 0.357], ["C", "1a", 0.4681, 0.1685, 0.1224], ["C", "1a", 0.6651, 0.2063, 0.242], ["C", "1a", 0.7205, 0.7782, 0.1236], ["C", "1a", 0.7587, 0.8744, 0.0045], ["C", "1a", 0.7958, 0.5381, 0.765], ["C", "1a", 0.8341, 0.1697, 0.4899], ["C", "1a", 0.9058, 0.3801, 0.5808], ["C", "1a", 0.925, 0.8117, 0.2392], ["H", "1a", 0.0287, 0.0687, 0.9065], ["H", "1a", 0.1669, 0.3094, 0.7416], ["H", "1a", 0.1657, 0.6431, 0.9223], ["H", "1a", 0.2892, 0.5693, 0.7159], ["H", "1a", 0.3651, 0.9232, 0.453], ["H", "1a", 0.5064, 0.2377, 0.0304], ["H", "1a", 0.5295, 0.6795, 0.1264], ["H", "1a", 0.5686, 0.24, 0.6446], ["H", "1a", 0.571, 0.4256, 0.5454], ["H", "1a", 0.5958, 0.8516, 0.9149], ["H", "1a", 0.6495, 0.508, 0.8197], ["H", "1a", 0.7784, 0.0453, 0.5502], ["H", "1a", 0.8642, 0.3055, 0.2544], ["H", "1a", 0.8562, 0.6926, 0.7397], ["H", "1a", 0.8968, 0.7409, 0.3321], ["H", "1a", 0.9597, 0.5002, 0.5168], ["H", "1a", 0.9579, 0.3778, 0.904], ["H", "1a", 0.9985, 0.1772, 0.4567], ["N", "1a", 0.6192, 0.116, 0.358], ["N", "1a", 0.6849, 0.3843, 0.6253], ["Br", "1a", 0.3181, 0.9849, 0.7158], ["Br", "1a", 0.374, 0.5308, 0.3794]], "relaxed_in": "r²SCAN+rVV10", "starting_structure": "a measured one from the Crystallography Open Database"}, "ground_state": {"method": "r²SCAN+rVV10", "program": "dft", "energy_above_hull_meV_per_atom": 154, "magnetic_order": "none"}, "notes_on_the_results": {"notes": ["By Löwdin's projections, Br1's p orbital along the axis of Vzz holds 1.85 electrons, and the two across it 1.93 each on average; Br2's p orbital along the axis of Vzz holds 1.85 electrons, and the two across it 1.94 each on average. These counts move charge from anions to cations, so they compare only between sites with like neighbours, and to about 0.03 electron. In our tests an imbalance of under 0.2 electron followed the gradient poorly.", "Where the asymmetry is near 1, Vzz's sign and axis say little.", "The remaining notes are on the crystal's structure and ground state.", "Its volume ends 5% smaller than in the measured structure from which it began. The calculation leaves out thermal and zero-point expansion."]}, "run_times": {"this_property": ["r²SCAN+rVV10 single point with electric field gradients (36 atoms, 120 k-points): 21 s on 16 vCPUs (AMD EPYC).", "r²SCAN+rVV10 single point (36 atoms, 120 k-points): 27 s on 16 vCPUs (AMD EPYC).", "Together these used 13 vCPU-minutes."]}}